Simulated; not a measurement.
{"formula": "EuCrO4(OH)", "space_group": "P2_1/c", "property": "band gap and magnetic moments under pressure", "method": {"name": "r²SCAN, from cells of slightly less and more volume with the shape and atoms relaxed, at 0 K", "program": "dft", "known_error": "In our tests of r²SCAN on nine mostly stiff crystals without moments, the gap's dE/d ln V was on average 1.0 eV from the measured one and its dE/dP 7 meV per GPa, though a soft crystal's error per GPa can be many times that, and those tests say nothing of a magnet's slopes."}, "notes": ["The remaining notes are on the crystal's structure and ground state.", "r²SCAN puts Eu's filled 4f levels too high, which narrows the gap of a compound of divalent Eu or closes it, and its volume can be 5% too small. It also binds trivalent Eu too weakly, by about 0.6 eV for each Eu atom beyond its usual error, in our test against measurement.", "Beside the open 4f shell of trivalent Ce, Eu or Yb, the gap in r²SCAN usually opens at the 4f levels, and was 4 to 8 times too narrow in our tests on five oxides.", "r²SCAN can choose the wrong magnetic order, or give one to a crystal that really has none."], "caution": "Some of these results are doubtful; see the notes after them.", "structure": {"cell": {"a": 8.318, "b": 11.513, "c": 11.387, "beta": 132.95}, "sites": [["Eu", "4e", 0.2127, 0.0591, 0.3441], ["Eu", "4e", 0.2679, 0.5741, 0.1849], ["Cr", "4e", 0.1321, 0.1741, -0.0005], ["Cr", "4e", 0.4019, 0.6902, 0.5395], ["O", "4e", 0.0315, 0.5498, 0.9031], ["O", "4e", 0.0561, 0.5909, 0.6528], ["O", "4e", 0.0949, 0.1886, 0.439], ["O", "4e", 0.1277, 0.1706, 0.1406], ["O", "4e", 0.2148, 0.6197, 0.3679], ["O", "4e", 0.2977, 0.7418, 0.6096], ["O", "4e", 0.3715, 0.1283, 0.0772], ["O", "4e", 0.4002, 0.1015, 0.8255], ["O", "4e", 0.4805, 0.0092, 0.6266], ["O", "4e", 0.4969, 0.7003, 0.0115], ["H", "4e", 0.0404, 0.121, 0.6563], ["H", "4e", 0.4589, 0.5813, 0.8133]], "relaxed_in": "r²SCAN", "starting_structure": "a calculated one from the Materials Project"}, "values": {"gap_slope_with_pressure_meV_per_GPa": 20.8, "gap_slope_with_log_volume_eV": -1.05, "least_direct_gap_slope_with_log_volume_eV": null, "log_moment_slope_with_log_volume": 0.07, "hydrostatic_bulk_modulus_GPa": 50.5}, "ground_state": {"method": "r²SCAN", "program": "dft", "energy_above_hull_meV_per_atom": 0, "band_gap_eV": 0.56, "magnetic_order": "ferromagnetic", "kind_of_order_is_decided_in_this_method": false}, "notes_on_the_results": {"notes": ["With 2% less and more volume (steps of 0.02 in ln V), and the shape and atoms relaxed, in the same magnetic order, the pressure changes by +1.05 and −0.98 GPa, which is a bulk modulus of 50.5 GPa. Each 1% of volume changes a by 0.35%, b by 0.55% and c by 0.30%, and the angles too.", "The r²SCAN gap changes by +18 meV when squeezed and by −24 meV when stretched, so dE/d ln V is −1.05 eV and dE/dP is 20.8 meV per GPa.", "The least direct gap changes by +15 meV when squeezed and by −34 meV when stretched. Those make no single slope. The squeezed side alone gives a dE/d ln V of −0.76 eV and the stretched side −1.69, and neither counts as a result.", "The integral of the spin density's size, which is 0.79 μB per atom, changes by −0.14% when squeezed and by +0.15% when stretched, so d ln m/d ln V is 0.07. The net moment doesn't change.", "The remaining notes are on the crystal's structure and ground state.", "Its Eu has a moment of about 6 μB, which marks it as trivalent, or nearly so. The real trivalent ion has no moment in its ground state, since its orbital moment, which is left out here, cancels its spin. r²SCAN also puts its one empty majority-spin 4f level at or just above the Fermi level, which closes any real gap or makes it far too narrow.", "The magnetic order is undecided, since the lowest states are too close to rank with confidence."]}, "run_times": {"this_property": ["r²SCAN relaxation in a fixed cell, 9 runs (64 atoms, 60 k-points, spin-polarised): from 3.7 min to 10 min (both of those: 6 steps) on 16 vCPUs, summing to 65 min.", "r²SCAN single point with band energies, 3 runs (64 atoms, 60 k-points, spin-polarised): from 65 s (bands at 24 k-points) to 3.5 min (bands at 23 k-points) on 16 vCPUs, summing to 7.1 min.", "Together these used 19 vCPU-hours."]}}